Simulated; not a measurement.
{"step": "OH* → H* + O*", "covered_by": "O*, 18 in the cell, or 14.5 a nm²", "face": "tetragonal MoSi₂(112)", "about": "Part of a network of reactions for the thermal atomic layer deposition of MoSi2 on itself. The slab was cut from the crystal at rev-vdW-DF2's lattice (a = 3.215, c = 7.867 Å), and is 8.3 Å thick, with its lowest 57% of atoms held and Si outermost. In rev-vdW-DF2 it had the lowest surface energy of 19 endings of 9 low-index faces that aren't polar, each in its smallest cell, at chemical potentials midway between those of the film's equilibria with its two neighbouring solids. In rev-vdW-DF2's tests of this slab with Cl, CO and an adatom, a finer k-mesh than the energies' moved an energy of adsorption by up to 0.02 eV (1.8%), a wider cell (where the site was the same) by 0.03 eV (2.3%), and more held layers by 0.09 eV (7.4%), where the percentages are of those energies' mean size. Its outer atoms shift off their symmetric places, in patterns that lie within 0.02 eV a cell of one another. The film is taken to be this form of the crystal, though it may grow in another, or be amorphous.", "method": "Plane-wave PAW DFT in our DFT code. rev-vdW-DF2 made the structures and vibrations, from starts that learned potentials proposed, and r²SCAN+rVV10, optB88-vdW and RPBE are single points on those structures. optB88-vdW is close kin to rev-vdW-DF2, so their agreement shows little. RPBE has no dispersion, so it binds large fragments too weakly, to the slab and to each other. A star marks what is adsorbed. Energies are electronic, with no zero-point energy unless they say so. PET-MAD ran with D3 dispersion. The slab is Mo24Si60, with its lowest 48 atoms held, in a cell of 1.24 nm² by 22.5 Å, with a dipole correction. Its k-mesh is 2×2 shifted for structures and 3×3 for energies, which are extrapolated from a Gaussian smearing of 0.2 eV. Each energy had a search for lower electronic states. rev-vdW-DF2's also tested for a magnet, and the other methods have spin only where it found one. In a bond or a structure the slab's atoms are marked (s) and the layer's (l), and z is from the slab's highest atom under the layer alone. Atoms count as bonded within 1.22 times the sum of their covalent radii plus 0.1 Å, and hollows of different stacking aren't told apart. Wavenumbers are with the slab held still, so by the reduced mass the stretch of a bond to one of its atoms is too low, by up to about half where that atom is much the lighter. The layer is held still too, so the stretch of a heavy atom's bond to one of its light atoms can be several times too low. The layer's copies are spectators, and whatever the equation names is added to them. Every structure has that same count, which stay whole on the slab but are arranged anew, and its energy is taken against the layer alone, as its own search arranged it, which needn't be the lowest way. What is added can squeeze the spectators into the rest of a small cell, which can cost more than on a wide face at this coverage. Only a metal atom that is added, bare or in a complex, may bond to spectators, and not if one of its ligands is their like. Any other bond to one counts as another species, and so as another step. Whether such a layer would form, or last at a process's temperature, isn't tested here. Each reactant and product is at its lowest found, in a cell of its own with the whole layer.", "the_layer_alone_in_rev-vdW-DF2": {"copies_by_their_bonds": {"O to 2 Si": 11, "O to 1 Mo and 2 Si": 6, "O to 1 Mo and 1 Si": 1}, "it_rebuilds_the_face": "It moves atoms of the slab by up to about 1.6 Å."}, "search": "The learned potential PET-MAD began 18 scans and 40 guesses with the bonds half made, tried tops in 112 further arrangements of the spectators, and refined the lowest. DFT tried 2 of its lowest paths, and a lower one may exist. Moves between sites, of the spectators too, are taken to be faster than the step.", "known_errors": ["Against 15 barriers of small molecules on Ru, Rh, Ir and NiAl, derived from measurements (three are those of functionals that match molecular beams, one of them RPBE), the mean absolute error was 0.41 eV (46% of the mean size) in rev-vdW-DF2, 0.50 (55%) in r²SCAN+rVV10, 0.35 (39%) in optB88-vdW and 0.16 (18%) in RPBE. On average rev-vdW-DF2 put the 7 from the gas 0.56 eV (77%) too low, the 5 splittings on the surface 0.29 eV (31%) too low and the 3 recombinations 0.28 eV (22%) too high. In rev-vdW-DF2, 29 differences between them of over 0.2 eV (0.87 on average) were 58% off, and 86% had the right sign. So rev-vdW-DF2 missed our pass mark (0.2 eV and 25%, with differences under 50% off and 85% right in sign). RPBE met it. Trends between faces are barely tested. No measured case had a halogen, a precursor or a large ligand, or was on Mo or a silicide.", "That check is of clean faces. Among spectators only two values were checked, water's binding among O on Ru and CO's barrier to burning among O on Rh (with 0.44 of a layer, against the measured 0.5), and the mean absolute error was 0.18 eV (20% of the mean size) in rev-vdW-DF2, 0.33 (37%) in r²SCAN+rVV10, 0.18 (21%) in optB88-vdW and 0.27 (30%) in RPBE. These are too few for a pass.", "A lower arrangement may exist. A fragment that is no step's reactant has seldom had such a start.", "Of 161 random states and tops on covered faces, a search twice as long from another seed found one lower by over 0.1 eV for 29 (18%), by 1.12 eV at most, and only a higher one for 25. It found one for 1 of the 2 that had none.", "In 14 random cases with no spin in the narrower cells, VASP's r²SCAN+rVV10 gave the saddles' heights over their two ends within 0.008 eV of this program's on average (1.0% of their mean size), and 0.04 eV at worst."], "outcome": "The top is a saddle that was converged on DFT's forces, with a negative curvature along its mode. DFT relaxations from its two sides gave the structures before and after it. Those could stop at 0.05 eV/Å, so either may be a shelf and no true minimum.", "top_above_the_reactants_eV": {"covered": {"r²SCAN+rVV10": 1.11, "optB88-vdW": 1.28, "RPBE": 1.42}, "clean": {"rev-vdW-DF2": 1.49, "r²SCAN+rVV10": 1.64, "optB88-vdW": 1.5, "RPBE": 1.73}}, "top_above_the_products_eV": {"covered": {"r²SCAN+rVV10": 1.47, "optB88-vdW": 1.76, "RPBE": 1.7}, "clean": {"rev-vdW-DF2": 1.56, "r²SCAN+rVV10": 1.69, "optB88-vdW": 1.65, "RPBE": 1.58}}, "reaction_energy_eV": {"covered": {"r²SCAN+rVV10": -0.36, "optB88-vdW": -0.48, "RPBE": -0.29, "signs": "agree"}, "clean": {"rev-vdW-DF2": -0.08, "r²SCAN+rVV10": -0.05, "optB88-vdW": -0.15, "RPBE": 0.15}}, "rise_of_the_top_from_the_clean_face_eV": {"r²SCAN+rVV10": -0.18, "optB88-vdW": 0.0, "RPBE": 0.22, "signs": "differ, but only by RPBE's"}, "rates": {"about": "By transition-state theory, at kT/h over the highest in free energy of the top and the two sides, with no tunnelling, diffusion or count of equivalent paths. Where two fragments meet, a constant is per site, and is to be multiplied by both coverages. The adsorbate's atoms vibrate harmonically on a rigid slab, with imaginary modes and those under 50 cm⁻¹ raised to that, which understates the entropy of what is loosely bound. They leave out the layer's own vibrations and the entropy of its arrangements.", "°C": [200, 300, 400], "forward": {"rev-vdW-DF2_zero_point_change_to_the_top_eV": -0.16, "rev-vdW-DF2_prefactor_over_the_top_at_300_°C_per_s": "2.2e+12", "log10_rate_constant_per_s": {"rev-vdW-DF2": [1.7, 3.6, 4.9], "r²SCAN+rVV10": [2.2, 4.0, 5.2], "optB88-vdW": [0.4, 2.5, 4.0], "RPBE": [-1.1, 1.3, 2.9], "range": [3.3, 2.7, 2.3], "range_without_RPBE": [1.8, 1.5, 1.2]}}, "backward": {"rev-vdW-DF2_zero_point_change_to_the_top_eV": -0.11, "rev-vdW-DF2_prefactor_over_the_top_at_300_°C_per_s": "1.2e+13", "log10_rate_constant_per_s": {"rev-vdW-DF2": [-2.2, 0.5, 2.4], "r²SCAN+rVV10": [-1.5, 1.1, 3.0], "optB88-vdW": [-4.5, -1.4, 0.8], "RPBE": [-4.0, -0.9, 1.2], "range": [3.0, 2.5, 2.2], "range_without_RPBE": [3.0, 2.5, 2.2]}}}, "in_rev-vdW-DF2": {"apart": {"OH*": "O to 1 Si", "H*": "H to 1 Mo and 1 Si", "O*": "O to 1 Mo and 2 Si"}, "along_the_path": {"before": {"eV_against_the_top_on_the_structures_mesh": -0.88, "parting_O1–H2_Å": 0.99, "bonded": "O to 2 Si"}, "top": {"eV_against_the_top_on_the_structures_mesh": 0.0, "parting_O1–H2_Å": 1.29, "bonded": "O to 2 Si"}, "after": {"eV_against_the_top_on_the_structures_mesh": -1.6, "parting_O1–H2_Å": 2.81, "bonded": "O to 2 Si; H to 1 Mo and 1 Si"}}, "at_the_top": {"bonds_to_the_slab_Å": {"O1–Si(s)": [1.77, 1.78]}, "bader_charge_e": -1.22, "bader_charges_e": {"O1": -1.48, "H2": 0.25}, "work_function_eV": {"the_layer_alone": 6.2, "with_it": 5.82}, "wavenumbers_cm-1": "1377i 294 460 562 816 1128", "to_the_nearest_spectators_Å": ["O1–O(l) 2.52", "O1–O(l) 2.63", "H2–O(l) 2.87"]}}, "doubts": ["Some of these results are doubtful; see the notes after them."], "notes_on_the_results": {"doubts": ["OH*, with the layer, moves an atom of the slab by about 1.6 Å, so it doesn't simply lie on the face as that was cut.", "H*, with the layer, moves an atom of the slab by about 2.07 Å, so it doesn't simply lie on the face as that was cut.", "O*, with the layer, moves an atom of the slab by about 1.9 Å, so it doesn't simply lie on the face as that was cut.", "The top, with the layer, moves an atom of the slab by about 1.69 Å, so it doesn't simply lie on the face as that was cut.", "The clean face's top moves distant atoms of the slab by up to 0.46 Å, so its energy may include a change of the face itself."]}, "run_times": ["a search for a fragment's layers with the learned potential PET-MAD (105 atoms): 2,355 s on 16 vCPUs (AMD EPYC).", "anneals by molecular dynamics, and relaxations with a learned potential, and not DFT (102 atoms): 101 s on one shared H100.", "relaxations with a learned potential, and not DFT (102 atoms): 1 s on one shared H100.", "rev-vdW-DF2 relaxation of a slab in our DFT code, 4 runs (102 atoms): 59 to 104 s each on 16 vCPUs (AMD EPYC).", "rev-vdW-DF2 single point on a slab in our DFT code, with a search for lower electronic states, 4 runs (102 to 104 atoms): 20 to 832 s each on 16 vCPUs (AMD EPYC, Intel Xeon).", "a search for a fragment's poses with the learned potential PET-MAD (86 atoms): 118 s on 16 vCPUs (AMD EPYC).", "a search for a step's saddles with the learned potential PET-MAD, 2 runs (86 to 104 atoms): 694 to 2,447 s each on 16 vCPUs (AMD EPYC).", "a search for a fragment's poses among spectators with the learned potential PET-MAD (104 atoms): 594 s on 16 vCPUs (AMD EPYC).", "rev-vdW-DF2 search for a saddle and its ends in our DFT code, with the learned potential PET-MAD choosing the steps (104 atoms): 1,091 s on 16 vCPUs (Intel Xeon).", "r²SCAN+rVV10 single point on a slab in our DFT code, with a search for lower electronic states, 2 runs (102 to 104 atoms): 172 to 393 s each on 16 vCPUs (Intel Xeon).", "optB88-vdW single point on a slab in our DFT code, with a search for lower electronic states, 2 runs (102 to 104 atoms): 37 to 81 s each on 16 vCPUs (AMD EPYC, Intel Xeon).", "RPBE single point on a slab in our DFT code, with a search for lower electronic states, 2 runs (102 to 104 atoms): 39 to 66 s each on 16 vCPUs (AMD EPYC, Intel Xeon).", "rev-vdW-DF2 force constants of an adsorbate by finite differences in our DFT code (104 atoms): 131 s on 16 vCPUs (AMD EPYC)."]}